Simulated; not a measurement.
{"formula": "Y2Sc3Ni2", "space_group": "C2/m", "property": "magnetic moments under pressure", "method": {"name": "r²SCAN, from cells of slightly less and more volume with the shape and atoms relaxed, at 0 K", "program": "dft", "known_error": "In our tests of r²SCAN on three strongly magnetic metals, the net moment's fall with pressure was within 12% of the measured one in two of them, but three times too small in YFe₂, and in 29 crystals whose d ln m/d ln V was 1 or more, another meta-GGA found no magnetic order in half, and typically differed by a factor of two in the rest."}, "notes": ["The remaining notes are on the crystal's structure and ground state.", "r²SCAN can give a metal moments that are too large, or that the real one lacks, and can choose the wrong order."], "caution": "The crystal's structure or ground state is in some doubt; see the notes after the results.", "structure": {"cell": {"a": 11.649, "b": 3.455, "c": 8.559, "beta": 115.63}, "sites": [["Y", "4i", 0.3399, 0, 0.1997], ["Sc", "2a", 0, 0, 0], ["Sc", "4i", 0.1202, 0, 0.4296], ["Ni", "4i", 0.3364, 0, 0.7621]], "relaxed_in": "r²SCAN", "starting_structure": "a calculated one from the Alexandria database"}, "values": {"log_moment_slope_with_log_volume": 0.02, "hydrostatic_bulk_modulus_GPa": 59.7}, "ground_state": {"method": "r²SCAN", "program": "dft", "energy_above_hull_meV_per_atom": 39, "magnetic_order": "antiferromagnetic", "kind_of_order_is_decided_in_this_method": false}, "notes_on_the_results": {"notes": ["With 2% less and more volume (steps of 0.02 in ln V), and the shape and atoms relaxed, in the same magnetic order, the pressure changes by +1.24 and −1.14 GPa, which is a bulk modulus of 59.7 GPa. Each 1% of volume changes a by 0.29%, b by 0.27% and c by 0.38%, and the angles too.", "The integral of the spin density's size, which is 0.31 μB per atom, changes by +0.06% when squeezed and by +0.14% when stretched, so d ln m/d ln V is 0.02.", "The remaining notes are on the crystal's structure and ground state.", "The magnetic order is undecided, since the lowest states are too close to rank with confidence.", "In its magnetic order, a distortion shifts atoms by up to 0.05 Å, which is averaged out in the structure that is given."]}, "run_times": {"this_property": ["r²SCAN relaxation in a fixed cell, 7 runs (28 atoms, 140 k-points, spin-polarised): from 3.4 min (2 steps) to 6.0 min (5 steps) on 16 vCPUs (AMD EPYC), summing to 34 min."]}}